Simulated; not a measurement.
{"formula": "La3Bi2S", "space_group": "P-3m1", "property": "relaxed structure and formation energy", "method": {"name": "r²SCAN+rVV10", "program": "dft"}, "notes": ["A learned potential took the relaxation's first steps, and DFT finished it. No distortion of lower symmetry was looked for, except any that an order of spins or orbitals brings, so the crystal may be unstable against one.", "The values with spin–orbit coupling rest on a further run, with no atom moved. All the others leave it out.", "The hull is built from a list of measured and predicted phases of these elements, in the same method. Most of those were relaxed by a learned potential and then loosely by DFT, which in a few left the potential's cell as it was.", "Without spin–orbit coupling, which lowers free atoms of Tl, Pb, Bi and Po, the cohesive energy is too high.", "The states at the Fermi level are averaged over about 0.1 eV.", "A label such as La1 counts that element's sites, in the structure's order.", "The formation energy is relative to double hcp La, rhombohedral Bi and orthorhombic S₈.", "Our list of phases has no other structure of this formula, so none was compared."], "values": {"formation_energy_eV_per_atom": -1.637, "energy_above_hull_meV_per_atom": 55, "cohesive_energy_eV_per_atom": 5.11, "band_gap_eV": 0.0, "states_at_fermi_level_per_eV_per_atom": 0.38, "unenhanced_sommerfeld_coefficient_mJ_per_K2_per_mol_of_atoms": 0.89, "density_g_per_cm3": 7.41, "volume_Å3_per_atom": 32.37, "magnetic_order": "none", "formation_energy_with_spin_orbit_eV_per_atom": -1.629, "band_gap_with_spin_orbit_eV": 0.0, "states_at_fermi_level_with_spin_orbit_per_eV_per_atom": 0.4, "dimensions_of_bonding": 3, "is_polar": false, "nearest_neighbours_Å": {"La–S": 3.05, "La–Bi": 3.26}, "neighbours": {"La1": "6 Bi at 3.27 Å [octahedron]", "La2": "3 S at 3.05 Å and 3 Bi at 3.26 Å", "Bi": "6 La (3 at 3.26 and 3 at 3.27 Å) [octahedron]", "S": "6 La at 3.05 Å [SLa₆ octahedron, angles 85 to 95°]"}, "lowest_mixture_of_other_formulas": [{"formula": "LaBi", "space_group": "Fm-3m", "share_of_atoms": 0.667, "formation_energy_eV_per_atom": -1.305, "structure_is_from": "the Materials Project"}, {"formula": "LaS", "space_group": "Fm-3m", "share_of_atoms": 0.333, "formation_energy_eV_per_atom": -2.466, "structure_is_from": "the Materials Project"}], "energy_above_that_mixture_meV_per_atom": 55}, "structure": {"cell": {"a": 4.51, "c": 11.025}, "sites": [["La", "1a", 0, 0, 0], ["La", "2d", "1/3", "2/3", 0.3565], ["Bi", "2d", "1/3", "2/3", 0.8209], ["S", "1b", 0, 0, 0.5]], "relaxed_in": "r²SCAN+rVV10", "before_relaxation": {"source": "a calculated one from the Open Quantum Materials Database", "space_group": "P-3m1", "cell": {"a": 4.516, "c": 11.089}, "sites": [["La", "1a", 0, 0, 0], ["La", "2d", "1/3", "2/3", 0.3584], ["Bi", "2d", "1/3", "2/3", 0.8207], ["S", "1b", 0, 0, 0.5]]}}, "notes_on_the_results": {"notes": ["Through its 3 S, La2 shares edges with 3 La, and corners with 9 La (La–S–La 95 to 180°). That count leaves out Bi.", "No lower state came from starting with parallel spins."], "on_the_method": {"known_error": "On compounds with a large volume per atom in our tests, it missed measured formation enthalpies by 0.06 eV per atom and volumes by 1.7% on average. Its competing phases and elements may have used any of our builds. Put on one zero, their energies agreed within 0.13 meV per atom in nine of ten, but about one magnetic run in fifty ended in another state."}}, "run_times": {"relaxation_and_ground_state": ["The learned potential PET-MAD, first guess at the structure, which DFT may not use (6 atoms): 12 s on 4 vCPUs (AMD EPYC).", "r²SCAN+rVV10 single point, 5 runs (6 atoms): from 9 s (243 k-points, light settings) to 14 s (605 k-points) on 4 vCPUs (AMD EPYC), summing to 58 s.", "r²SCAN+rVV10 relaxation (6 atoms, 243 k-points, 4 steps): 7 s on 16 vCPUs (AMD EPYC).", "r²SCAN+rVV10 single point with band energies (6 atoms, 243 k-points, bands at 139 k-points): 7 s on 16 vCPUs (AMD EPYC).", "r²SCAN+rVV10 single point with density of states (6 atoms, 144 k-points, 1,152-point k-mesh for the density of states): 7 s on 16 vCPUs (AMD EPYC).", "r²SCAN+rVV10+SOC single point with density of states (6 atoms, 144 k-points, 1,152-point k-mesh for the density of states): 22 s on 16 vCPUs (AMD EPYC).", "Together these used 16 vCPU-minutes."]}}